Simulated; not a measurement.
{"formula": "Ca2TaIr3", "space_group": "P6_3/mmc", "property": "relaxed structure and formation energy", "method": {"name": "r²SCAN", "program": "dft", "known_error": "On alloys and other crystals with few anions or none in our tests, it missed measured formation enthalpies by 0.05 eV per atom and volumes by 1.5% on average. Its competing phases and elements may have used any of our builds. Put on one zero, their energies agreed within 0.13 meV per atom in nine of ten, but about one magnetic run in fifty ended in another state."}, "notes": ["A learned potential took the relaxation's first steps, and DFT finished it. No distortion of lower symmetry was looked for, except any that an order of spins or orbitals brings, so the crystal may be unstable against one.", "The values with spin–orbit coupling rest on a further run, with no atom moved. All the others leave it out.", "The hull is built from a list of measured and predicted phases of these elements, in the same method. Most of those were relaxed by a learned potential and then loosely by DFT, which in a few left the potential's cell as it was.", "In our tests the cohesive energies of 22 transition metals missed by 0.4 eV per atom on average, and a compound carries its elements' errors in proportion.", "The states at the Fermi level are averaged over about 0.1 eV.", "The formation energy is relative to fcc Ca, bcc Ta and fcc Ir.", "Our list of phases has no other structure of this formula, so none was compared."], "values": {"formation_energy_eV_per_atom": -0.618, "energy_above_hull_meV_per_atom": 0, "cohesive_energy_eV_per_atom": 6.2, "band_gap_eV": 0.0, "states_at_fermi_level_per_eV_per_atom": 0.51, "unenhanced_sommerfeld_coefficient_mJ_per_K2_per_mol_of_atoms": 1.19, "density_g_per_cm3": 12.48, "volume_Å3_per_atom": 18.57, "magnetic_order": "none", "formation_energy_with_spin_orbit_eV_per_atom": -0.615, "band_gap_with_spin_orbit_eV": 0.0, "states_at_fermi_level_with_spin_orbit_per_eV_per_atom": 0.56, "dimensions_of_bonding": 3, "is_polar": false, "nearest_neighbours_Å": {"Ta–Ir": 2.63, "Ca–Ca": 2.9}, "neighbours": {"Ca": "4 Ca (1 at 2.90 and 3 at 3.45 Å), 9 Ir (3 at 3.01 and 6 at 3.18 Å) and 3 Ta at 3.31 Å", "Ta": "6 Ir at 2.63 Å and 6 Ca at 3.31 Å [icosahedron]", "Ir": "2 Ta at 2.63 Å, 4 Ir (2 at 2.72 and 2 at 2.94 Å) and 6 Ca (2 at 3.01 and 4 at 3.18 Å) [icosahedron]"}, "lowest_mixture_of_other_formulas": [{"formula": "TaIr3", "space_group": "Pm-3m", "share_of_atoms": 0.462, "formation_energy_eV_per_atom": -0.751, "structure_is_from": "the Materials Project"}, {"formula": "Ca3Ir", "space_group": "Pnma", "share_of_atoms": 0.41, "formation_energy_eV_per_atom": -0.327, "structure_is_from": "Alexandria"}, {"formula": "CaTa2Ir2", "space_group": "I4/mmm", "share_of_atoms": 0.128, "formation_energy_eV_per_atom": -0.604, "structure_is_from": "OQMD"}], "energy_above_that_mixture_meV_per_atom": -60}, "structure": {"cell": {"a": 5.657, "c": 8.043}, "sites": [["Ca", "4f", "1/3", "2/3", 0.0695], ["Ta", "2a", 0, 0, 0], ["Ir", "6h", 0.8268, 0.6536, 0.25]], "relaxed_in": "r²SCAN", "before_relaxation": {"source": "a guess, made by putting other elements into another crystal's structure, and relaxing or resizing it with learned potentials", "space_group": "P6_3/mmc", "cell": {"a": 5.646, "c": 8.064}, "sites": [["Ca", "4f", "1/3", "2/3", 0.0704], ["Ta", "2a", 0, 0, 0], ["Ir", "6h", 0.8244, 0.6488, 0.25]]}}, "notes_on_the_results": {"notes": ["The relaxed crystal is itself among the listed phases, one built by analogy with a form of Ca₂MgIr₃.", "No lower state came from starting with parallel or opposed spins."]}, "run_times": {"relaxation_and_ground_state": ["The learned potential PET-MAD, first guess at the structure, which DFT may not use (12 atoms): 9 s on 4 vCPUs (AMD EPYC).", "r²SCAN single point, 9 runs (12 atoms): from 11 s (245 k-points, light settings) to 30 s (245 k-points, spin-polarised, light settings) on 4 vCPUs (AMD EPYC), summing to 2.7 min.", "r²SCAN single point, 3 runs (24 atoms, spin-polarised, light settings): from 22 s (147 k-points) to 29 s (120 k-points) on 16 vCPUs (AMD EPYC), summing to 75 s.", "r²SCAN relaxation, 2 runs (12 atoms): 8 s (245 k-points, 6 steps) and 11 s (486 k-points, 4 steps) on 16 vCPUs (AMD EPYC).", "r²SCAN single point with band energies (12 atoms, 245 k-points, bands at 95 k-points): 11 s on 16 vCPUs (AMD EPYC).", "r²SCAN single point with density of states (12 atoms, 100 k-points, 800-point k-mesh for the density of states): 23 s on 4 vCPUs (AMD EPYC).", "r²SCAN+SOC single point with density of states (12 atoms, 100 k-points, 800-point k-mesh for the density of states): 23 s on 16 vCPUs (AMD EPYC).", "Together these used 47 vCPU-minutes."]}}